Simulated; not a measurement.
{"formula": "Ti3NbZn2", "space_group": "Cmmm", "property": "magnetic ground state among collinear orders", "method": {"name": "r²SCAN", "program": "our DFT code", "known_error": "On metals with no moment on V to Ni or in an f shell in our tests, it told rightly whether a magnet has a net moment or is an antiferromagnet in 4 of 7, gave moments to 7 of 18 that have no magnetic order, and made weak magnets' moments several times too large. Its competing phases and elements may have used any of our builds. Put on one zero, their energies agreed within 0.13 meV per atom in nine of ten, but about one magnetic run in fifty ended in another state."}, "notes": ["The moments are spins alone, and a site's is that within a sphere whose radius is about 0.4 of its atom's shortest bond.", "A label such as Ti1 counts that element's sites, in the structure's order.", "The polarisation is averaged over about 0.1 eV."], "caution": "Some of these results are doubtful; see the notes after them.", "values": {"magnetic_order": "ferrimagnetic", "kind_of_order_is_decided_in_this_method": false, "net_moment_μB_per_formula_unit": 0.07, "magnetisation_T": 0.008, "site_moments_μB": {"Ti1": 0.17, "Ti2": -0.09, "Nb": 0.06}, "spin_polarisation_at_fermi_level_percent": 2, "list_of_orders": [{"order": "weak moments (0.1 μB on Ti)", "energy_meV_per_magnetic_atom": 0}, {"order": "no moments", "energy_meV_per_magnetic_atom": 0.3}]}, "structure": {"cell": {"a": 4.502, "b": 13.545, "c": 6.311}, "sites": [["Ti", "4k", 0, 0, 0.2509], ["Ti", "8n", 0, 0.3328, 0.2476], ["Nb", "4i", 0, 0.1618, 0], ["Zn", "2b", 0.5, 0, 0], ["Zn", "2c", 0.5, 0, 0.5], ["Zn", "4j", 0, 0.1672, 0.5]], "relaxed_in": "r²SCAN", "starting_structure": "a calculated one from the Alexandria database"}, "ground_state": {"method": "r²SCAN", "program": "our DFT code", "energy_above_hull_meV_per_atom": 47}, "repeats": [{"of": "relaxation and ground state", "report": ["VASP relaxed Ti₃NbZn₂ again in r²SCAN, from our DFT code's structure but with its own starting spins, with VASP's own PAW files and energies of the elements. Our DFT code's values are in brackets.", "It has space group Cmmm, with a = 4.505 Å (4.502 Å), b = 13.549 Å (13.545 Å), c = 6.312 Å (6.311 Å), and no atom shifted by more than 0.003 Å within the cell.", "Formation energy: −0.133 eV per atom (−0.131).", "Volume: 16.05 Å³ per atom (16.03).", "Gap: 0.00 eV (0.00).", "Net moment: 0.06 μB per formula unit (0.07).", "Largest site moment: 0.19 μB (0.17).", "Magnetism: undecided, since the lowest states are too close to rank with confidence. The results here are for one of them, which is ferrimagnetic, with a net moment of 0.06 μB per formula unit (μ₀M = 0.007 T). Spins are parallel out to 3.17 Å, and opposed in all of the Ti1–Ti2 pairs at 3.19 Å and in none of the Ti2–Ti2 pairs at 4.46 Å. The moments within atomic spheres, whose radii are about 0.4 of each atom's shortest bond and so grow with it, are Ti1 0.19, Ti2 −0.11, Nb 0.07 μB. DFT often gives a metal weak moments that the real one lacks, so these may not be real.", "No state is clearly lower than this one, of those found from 13 collinear starts. On the structure relaxed from parallel spins, rougher runs with fewer k-points give the states these energies in meV per Ti, by the share of Ti1–Ti1 pairs that are opposed: parallel, 0; none at 3.14 Å and all at 3.17 Å, +0.2; all at 3.14 Å and all at 3.17 Å, +0.5; no moments, +0.7. One rougher run, whose opposed spins are slight within the atomic spheres, ended 0.5 meV per Ti above parallel spins, and isn't counted among the other states."], "run_times": {"this_calculation": ["VASP, r²SCAN single point, 4 runs (12 atoms, light settings): from 5.7 min (24 k-points, spin-polarised) to 24 min (144 k-points, spin-polarised) on 4 vCPUs (Intel Xeon), summing to 54 min.", "VASP, r²SCAN single point, 15 runs: from 5.4 min (12 atoms, 160 k-points, spin-polarised, light settings) to 2.2 h (24 atoms, 96 k-points, spin-polarised, light settings) on 16 vCPUs, summing to 8.2 h.", "VASP, r²SCAN single point (24 atoms, 150 k-points, spin-polarised): 4.4 h on 32 vCPUs (AMD EPYC).", "The learned potential PET-OMat, finite-difference Hessian to precondition DFT's relaxation (12 atoms): 11 s on 4 vCPUs (AMD EPYC).", "VASP, r²SCAN relaxation (12 atoms, 120 k-points, spin-polarised, 2 steps): 15 min on 16 vCPUs (Intel Xeon).", "VASP, r²SCAN single point with band energies (12 atoms, 300 k-points, bands at 118 k-points, spin-polarised): 33 min on 16 vCPUs (AMD EPYC).", "Together these used 290 vCPU-hours."]}}], "notes_on_the_results": {"notes": ["By their coarse meshes of k-points, the list's energies can be several meV off.", "The magnetic order is undecided, since the lowest states are too close to rank with confidence. The values are for one of them. Spins are parallel out to 3.17 Å, and opposed in all of the Ti1–Ti2 pairs at 3.19 Å and in none of the Ti2–Ti2 pairs at 4.46 Å. DFT often gives a metal weak moments that the real one lacks, so this one's may not be real.", "This is the lowest state found from 11 collinear starts. The list's distances and energies, per Ti, are from rougher runs with fewer k-points, on the structure relaxed from parallel spins. With the full k-points, and relaxed only where that promised a gain, the best other state whose large spins aren't parallel, which has no moments, lies 0.3 meV per Ti higher."]}}